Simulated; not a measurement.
{"formula": "CoC6O2N6H8", "space_group": "C2/m", "property": "magnetic ordering temperature, exchange couplings and magnons", "method": {"name": "r²SCAN+rVV10 fit to collinear orders' energies, with a classical Monte Carlo", "program": "The DFT code and UppASD 6.0.2", "known_error": "On insulators in our tests, it came within a quarter of the measured ordering temperature for 8 of 17, and was mostly too high."}, "notes": ["These values belong to the calculated collinear order, which may well not be the real one, and another order would have others.", "The couplings are from the energies of collinear orders, with the relaxed crystal held. 10 runs were made, in cells of up to 46 atoms. The k-meshes have 24 points.", "The model leaves out anisotropy, which can hold a collinear order against a small gain.", "The Curie–Weiss temperature is much rougher than an ordering temperature, and can have the wrong sign where couplings compete.", "A coupling's neighbours are the number of such pairs that an atom of its first site has, on average.", "With the same couplings, quantum spins S would have mean-field and Curie–Weiss temperatures (S + 1)/S times as large as these classical ones.", "The remaining notes are on the crystal's structure and ground state.", "Without a U, the gap in r²SCAN+rVV10 of a compound with moments on an open d shell can be several times too narrow.", "r²SCAN+rVV10 can choose the wrong magnetic order, or give one to a crystal that really has none."], "caution": "Some of these results are doubtful; see the notes after them.", "structure": {"cell": {"a": 11.84, "b": 7.31, "c": 6.358, "beta": 120}, "sites": [["Co", "2a", 0, 0, 0], ["C", "4i", 0.23, 0, 0.8824], ["C", "8j", 0.0838, 0.3456, 0.3516], ["O", "4i", 0.1853, 0, 0.0535], ["N", "4i", 0.3763, 0, 0.5326], ["N", "8j", 0.0533, 0.2012, 0.2634], ["H", "4i", 0.1444, 0, 0.7016], ["H", "4i", 0.2581, 0, 0.222], ["H", "8j", 0.2119, 0.3774, 0.0946]], "relaxed_in": "r²SCAN+rVV10", "starting_structure": "a measured one from the Crystallography Open Database"}, "values": {"curie_temperature_K": null, "mean_field_temperature_K": null, "curie_weiss_temperature_K": -2.7, "model_keeps_the_order": false, "magnon_bandwidth_meV": null, "mean_spins_with_what_they_induce_μB": {"Co": 3.0}, "chief_couplings": [{"pair": "Co–Co", "distance_Å": 6.36, "neighbours": 2, "J_meV": -0.01}, {"pair": "Co–Co", "distance_Å": 6.96, "neighbours": 4, "J_meV": 0.0}, {"pair": "Co–Co", "distance_Å": 7.15, "neighbours": 4, "J_meV": 0.04}, {"pair": "Co–Co", "distance_Å": 7.31, "neighbours": 2, "J_meV": -0.41}]}, "ground_state": {"method": "r²SCAN+rVV10", "program": "dft", "energy_above_hull_meV_per_atom": 290, "magnetic_order": "ferromagnetic", "kind_of_order_is_decided_in_this_method": false}, "notes_on_the_results": {"notes": ["They are fitted to E = −Σ J e·e over pairs of unit vectors, so a positive J favours parallel spins. There are 4 couplings, out to 7.3 Å, which take in those of longer bonds. The fit misses the energies by 0.00 meV per spin, where those energies span 0.93 meV per spin. One of the orders lies 0.78 meV per spin below the calculated order.", "All of one atom's couplings add up to: Co −0.70 meV.", "Cooled in UppASD, the model ends in a spiral or canted state, 0.78 meV per spin below this order. In that state the Co–Co pairs at 7.15 Å that are parallel in this order have a mean cosine of +0.06, and the Co–Co pairs at 7.31 Å that are parallel in this order have a mean cosine of −0.99.", "In a classical Monte Carlo (UppASD) the cooled state orders at 0.55 K, against 3.3 K in mean field. Since that state isn't the collinear order that was calculated, neither of its temperatures is given as a value. In one direction its order has next to no stiffness, since its layers or chains are hardly coupled or since couplings cancel, and a lone layer or chain of such spins never quite orders. So the Monte Carlo's figure is only an estimate: the temperature at which the order spreads across the finite sample that was simulated, or across one of its layers. Whether and where the real crystal orders would depend on its anisotropy and on quantum fluctuations, which are left out.", "The remaining notes are on the crystal's structure and ground state.", "Its volume ends 6% smaller than in the measured structure from which it began. The calculation leaves out thermal and zero-point expansion.", "The magnetic order is undecided, since the lowest states are too close to rank with confidence.", "The gap depends on the order: in r²SCAN+rVV10 and on the same k-points, another state, with opposed spins and no net moment, has a gap that is 0.27 eV wider."]}, "run_times": {"this_property": ["r²SCAN+rVV10 single point, 10 runs (46 atoms, 24 k-points, spin-polarised): 6 to 15 s each on 16 vCPUs (AMD EPYC), summing to 1.9 min.", "UppASD, classical Heisenberg Monte Carlo temperature scan with the model's ground state (1 spin and 6 couplings per cell, supercells of some thousands of spins): 95 s on 16 vCPUs (Intel Xeon).", "Together these used 55 vCPU-minutes."]}}